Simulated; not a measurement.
{"material": "amorphous SiO₂/largely crystalline HfO₂ with an oxide layer of 75% V and 25% Ge", "family": "dipole layers between amorphous silica and largely crystalline hafnia", "design": {"dopant": "Ge", "codopant": "V", "share": 75}, "added_cations_1e14_per_cm2": {"Ge": 1.81, "V": 5.44}, "method": "Learned potentials made this structure. NEP89 quenched the two films, and PET-MAD relaxed them, and then, with every mass set to 25 u, melted the middle of the stack at 5000 K, held it at 3200 K for 4.5 ps, cooled it to 1400 K in 9 ps and then to 100 K, and relaxed it. r²SCAN at 500 eV (PAW, Γ point, dipole correction) then relaxed it for up to 12 steps, towards 0.12 eV/Å. Atoms tagged 0 stayed where the potentials put them, and those tagged 2 moved as one body. The undoped stacks' and crystalline oxides' values were calculated beforehand in the DFT code, with the same PAW files. A threshold shift is the vacuum step of a blank, which is the same stack with a layer of HfO₂, less this stack's.", "check_against_measurements": "This method missed its check: for six elements, differences between mean shifts were 0.32 V off, where 0.25 was allowed and predicting no change gives 0.44. That supports a large change's direction, and not its size. The other quantities are unchecked. No measured shift was compared for Ge. No measured shift was compared for V.", "limits": "There is no silicon channel, gate metal or fixed charge, and the layer was put at the interface by hand. The potentials have no explicit long-range electrostatics. PET-MAD's energies favour large dipoles more than r²SCAN's do, so it probably exaggerates differences between layers. The slab's free faces can set its gap. The melt's height is fixed by an assumed volume for each oxide, which the added thickness mostly repeats.", "note": "This is one small glass. Its step scatters from glass to glass by 0.6 to 1.2 V, depending on the layer, so only the mean of many is a prediction. A state's shares are as the DFT code divides it among the atoms, and another division would give other shares.", "zero_of_the_shifts": "The blank only adds HfO₂ to HfO₂, which should shift nothing, yet its vacuum step lies 0.26 ± 0.05 V from that of the stack with no layer, for an unknown cause. So the zero of these shifts is unsure by about that much, and those from the blank were mostly more negative than the measured ones.", "threshold_shift_of_all_cells_V": {"mean": -0.283, "standard_error": 0.065, "cells": 126, "mean_from_the_stack_with_no_layer": -0.012}, "r2SCAN": {"vacuum_step_hafnia_less_silica_eV": -0.489, "slab_gap_eV": 1.792, "highest_filled_state_shares": {"O": 0.95, "Si": 0.0, "Hf": 0.05, "V": 0.0, "Ge": 0.0}, "lowest_empty_state_shares": {"O": 0.24, "Si": 0.0, "Hf": 0.0, "V": 0.75, "Ge": 0.01}, "threshold_shift_V": -0.479, "largest_force_left_eV_per_angstrom": 0.119, "dopants": {"Ge": {"effective_coordination_number": 3.95, "oxygen_bond_angstrom": 1.74, "share_of_its_oxygens_on_Si": 0.25, "share_of_its_oxygens_on_Hf": 0.12}, "V": {"effective_coordination_number": 3.68, "oxygen_bond_angstrom": 1.698, "share_of_its_oxygens_on_Si": 0.0, "share_of_its_oxygens_on_Hf": 0.37}}, "Si_O_Si_bridges": 47, "oxygens_on_one_Si": 2, "O_O_bonds": 0}, "structure_from_the_learned_potentials": {"cell_angstrom": [10.5, 10.5, 30.0], "elements": "O O O Si O O Si O O Si Si Si O O Si Si O Si O Si O Si Si Si O O Si O Si O O O Si Si O O Si O O Si O O Si O O O O O O O O O O Si O Si Si O O Si O O O O O O O O Si O O O O Hf Hf O O O O O O O O Hf Hf O O Hf O O O Hf O O O O Hf Hf O O O O Hf O Hf O O O Hf O Hf Hf O O O O O Hf Hf Hf O O O Hf Hf O O Hf O Hf O O O Hf O Hf O O O O Hf O Hf O V O V O O V O O O O O O O O O O V O V O V O O Ge Ge O O", "tags": "011011110011110001000010000011011101011110111101000011001110011110001010212112212221211212111111112222111222212212111221122122111222221121122211111111111111111111111111111", "positions_angstrom": [[9.99, 1.163, 5.404], [6.556, 1.25, 10.804], [3.601, 8.654, 12.732], [6.334, 0.602, 7.194], [10.376, 8.092, 9.337], [7.882, 5.241, 12.971], [8.163, 3.942, 12.051], [0.59, 9.534, 11.319], [8.33, 4.993, 7.896], [7.31, 4.896, 9.16], [10.44, 1.545, 9.231], [4.19, 8.506, 9.785], [7.798, 9.217, 10.515], [0.487, 2.54, 10.352], [10.016, 8.405, 7.784], [2.273, 7.023, 7.014], [2.165, 5.665, 6.116], [7.792, 7.63, 10.897], [5.89, 4.426, 8.48], [10.462, 2.546, 6.193], [2.137, 4.033, 8.185], [7.879, 7.685, 5.97], [3.487, 4.261, 11.849], [8.198, 4.75, 6.28], [9.816, 9.944, 7.284], [5.176, 10.099, 6.642], [4.969, 8.501, 6.864], [7.59, 0.715, 6.175], [5.886, 2.0, 12.112], [7.351, 6.466, 9.821], [8.616, 7.689, 7.408], [4.737, 3.207, 12.019], [0.652, 3.812, 11.283], [0.214, 7.994, 10.94], [2.608, 6.528, 8.539], [7.758, 4.018, 10.45], [9.007, 10.452, 5.958], [2.003, 3.647, 12.199], [3.495, 4.635, 10.273], [7.581, 0.257, 10.015], [2.808, 0.395, 11.483], [3.49, 7.952, 6.419], [3.139, 7.209, 11.99], [9.318, 7.377, 11.509], [9.019, 0.989, 9.785], [5.073, 0.692, 12.797], [8.546, 9.016, 5.207], [9.788, 3.872, 12.149], [6.987, 0.029, 8.559], [0.841, 7.789, 7.063], [8.214, 6.169, 5.437], [1.482, 3.083, 5.832], [4.079, 7.173, 10.675], [4.136, 10.095, 12.023], [6.249, 7.796, 6.126], [5.566, 3.624, 7.081], [2.281, 5.136, 9.335], [6.728, 7.568, 12.149], [1.129, 0.456, 9.203], [2.477, 4.132, 6.6], [10.492, 2.224, 7.776], [7.262, 2.726, 12.659], [4.955, 9.605, 10.704], [2.685, 9.084, 9.596], [3.471, 5.737, 12.655], [5.664, 2.043, 7.394], [4.088, 3.887, 6.453], [4.992, 8.235, 8.452], [1.796, 10.177, 10.424], [6.736, 4.058, 6.033], [0.915, 5.072, 10.247], [9.41, 3.754, 5.85], [3.595, 0.384, 22.779], [8.968, 0.559, 20.674], [2.183, 5.641, 23.264], [5.26, 7.516, 19.085], [2.533, 9.137, 21.064], [8.804, 2.142, 24.744], [8.805, 9.138, 24.745], [2.441, 5.64, 21.172], [1.068, 0.391, 22.979], [6.319, 3.892, 22.979], [0.746, 9.142, 24.791], [6.254, 5.626, 19.273], [10.099, 0.39, 24.371], [10.134, 2.324, 20.631], [1.104, 6.132, 17.468], [2.184, 9.14, 23.265], [0.633, 4.325, 15.676], [8.804, 5.642, 24.746], [2.564, 0.464, 19.151], [8.889, 3.934, 20.574], [7.636, 2.2, 21.107], [8.844, 3.044, 16.544], [7.591, 5.605, 21.108], [4.949, 2.133, 20.817], [3.923, 7.44, 20.669], [6.317, 2.159, 19.283], [8.847, 7.385, 22.787], [3.554, 9.138, 24.737], [8.847, 0.386, 22.788], [0.745, 2.142, 24.792], [1.493, 9.095, 19.12], [4.3, 0.479, 15.87], [1.166, 5.738, 19.589], [6.32, 0.393, 22.979], [3.594, 3.888, 22.781], [1.066, 3.891, 22.976], [4.847, 7.391, 24.366], [0.14, 7.688, 19.819], [7.435, 9.142, 23.272], [2.182, 2.142, 23.264], [7.957, 9.134, 21.022], [5.993, 2.141, 24.792], [4.935, 5.634, 20.813], [7.736, 0.49, 19.167], [0.456, 8.932, 17.413], [4.846, 0.39, 24.364], [10.099, 3.89, 24.37], [1.256, 1.949, 19.484], [2.46, 2.096, 21.164], [1.069, 7.39, 22.978], [6.32, 7.392, 22.981], [3.762, 3.87, 20.617], [4.847, 3.89, 24.365], [5.994, 5.64, 24.793], [0.71, 7.156, 15.053], [6.52, 9.145, 19.369], [5.156, 9.143, 20.977], [7.434, 2.142, 23.271], [3.552, 2.139, 24.735], [3.554, 5.642, 24.736], [0.747, 5.64, 24.791], [10.099, 7.39, 24.37], [5.272, 0.27, 19.07], [8.93, 7.23, 20.68], [3.596, 7.386, 22.78], [5.039, 3.885, 19.016], [0.161, 0.013, 19.815], [8.844, 3.889, 22.788], [7.434, 5.642, 23.273], [5.994, 9.143, 24.792], [3.936, 0.338, 20.657], [7.519, 3.918, 19.12], [1.426, 5.809, 15.921], [0.63, 2.047, 17.516], [7.833, 9.228, 15.568], [6.999, 0.101, 14.954], [9.531, 9.522, 15.158], [3.531, 9.458, 16.004], [2.023, 9.526, 15.107], [5.583, 5.882, 14.324], [1.543, 7.24, 11.583], [10.12, 4.287, 18.679], [7.571, 7.642, 14.813], [7.385, 9.124, 17.131], [2.554, 7.262, 19.206], [6.286, 1.983, 17.192], [10.143, 5.508, 20.909], [5.732, 5.855, 17.073], [5.866, 1.386, 15.705], [3.096, 9.171, 17.518], [10.259, 3.457, 17.107], [7.716, 7.249, 19.132], [4.827, 6.35, 15.809], [3.202, 5.684, 15.807], [2.165, 3.87, 19.307], [0.517, 8.814, 15.732], [6.99, 6.586, 13.547], [5.597, 2.628, 14.754], [4.653, 8.095, 15.666]]}, "structure_after_r2SCAN": {"cell_angstrom": [10.5, 10.5, 30.0], "elements": "O O O Si O O Si O O Si Si Si O O Si Si O Si O Si O Si Si Si O O Si O Si O O O Si Si O O Si O O Si O O Si O O O O O O O O O O Si O Si Si O O Si O O O O O O O O Si O O O O Hf Hf O O O O O O O O Hf Hf O O Hf O O O Hf O O O O Hf Hf O O O O Hf O Hf O O O Hf O Hf Hf O O O O O Hf Hf Hf O O O Hf Hf O O Hf O Hf O O O Hf O Hf O O O O Hf O Hf O V O V O O V O O O O O O O O O O V O V O V O O Ge Ge O O", "tags": "011011110011110001000010000011011101011110111101000011001110011110001010212112212221211212111111112222111222212212111221122122111222221121122211111111111111111111111111111", "positions_angstrom": [[9.99, 1.163, 5.404], [6.577, 1.245, 10.806], [3.602, 8.658, 12.738], [6.334, 0.602, 7.194], [10.37, 8.09, 9.337], [7.958, 5.228, 12.898], [8.177, 3.895, 12.025], [0.603, 9.53, 11.305], [8.33, 4.993, 7.896], [7.31, 4.896, 9.16], [10.455, 1.525, 9.225], [4.201, 8.501, 9.792], [7.772, 9.197, 10.54], [0.544, 2.508, 10.336], [10.016, 8.405, 7.784], [2.273, 7.023, 7.014], [2.165, 5.665, 6.116], [7.786, 7.609, 10.942], [5.89, 4.426, 8.48], [10.462, 2.546, 6.193], [2.137, 4.033, 8.185], [7.879, 7.685, 5.97], [3.496, 4.267, 11.86], [8.198, 4.75, 6.28], [9.816, 9.944, 7.284], [5.176, 10.099, 6.642], [4.969, 8.501, 6.864], [7.59, 0.715, 6.175], [5.884, 1.987, 12.109], [7.35, 6.448, 9.85], [8.616, 7.689, 7.408], [4.74, 3.202, 12.026], [0.668, 3.78, 11.276], [0.218, 7.992, 10.939], [2.608, 6.528, 8.539], [7.764, 3.982, 10.425], [9.007, 10.452, 5.958], [2.011, 3.653, 12.205], [3.491, 4.64, 10.282], [7.587, 0.235, 10.019], [2.821, 0.393, 11.466], [3.49, 7.952, 6.419], [3.147, 7.211, 12.0], [9.326, 7.386, 11.522], [9.035, 0.963, 9.785], [5.08, 0.69, 12.794], [8.546, 9.016, 5.207], [9.796, 3.78, 12.126], [6.987, 0.029, 8.559], [0.841, 7.789, 7.063], [8.214, 6.169, 5.437], [1.482, 3.083, 5.832], [4.087, 7.171, 10.682], [4.139, 10.092, 12.03], [6.249, 7.796, 6.126], [5.566, 3.624, 7.081], [2.28, 5.133, 9.337], [6.732, 7.514, 12.206], [1.136, 0.429, 9.18], [2.477, 4.132, 6.6], [10.492, 2.224, 7.776], [7.241, 2.724, 12.679], [4.962, 9.598, 10.713], [2.699, 9.076, 9.59], [3.498, 5.742, 12.663], [5.664, 2.043, 7.394], [4.088, 3.887, 6.453], [4.992, 8.235, 8.452], [1.81, 10.168, 10.412], [6.736, 4.058, 6.033], [0.91, 5.052, 10.245], [9.41, 3.754, 5.85], [3.756, -0.033, 23.036], [9.111, 0.145, 20.924], [2.344, 5.223, 23.521], [5.402, 7.084, 19.328], [2.683, 8.719, 21.311], [8.964, 1.725, 25.001], [8.966, 8.721, 25.002], [2.597, 5.236, 21.416], [1.228, -0.026, 23.236], [6.48, 3.475, 23.236], [0.907, 8.724, 25.048], [6.388, 5.216, 19.533], [10.26, -0.027, 24.628], [10.267, 1.916, 20.848], [1.37, 5.681, 17.682], [2.345, 8.723, 23.522], [0.61, 3.935, 15.913], [8.965, 5.225, 25.004], [2.718, 0.037, 19.394], [9.026, 3.524, 20.826], [7.782, 1.781, 21.354], [8.906, 2.552, 16.913], [7.737, 5.198, 21.342], [5.098, 1.726, 21.064], [4.067, 7.017, 20.925], [6.456, 1.744, 19.542], [9.008, 6.968, 23.044], [3.714, 8.721, 24.994], [9.008, -0.031, 23.045], [0.906, 1.724, 25.049], [1.638, 8.675, 19.382], [4.402, 0.065, 15.964], [1.31, 5.327, 19.844], [6.48, -0.024, 23.236], [3.755, 3.471, 23.038], [1.227, 3.473, 23.233], [5.008, 6.973, 24.623], [0.286, 7.261, 20.063], [7.596, 8.725, 23.529], [2.343, 1.725, 23.521], [8.106, 8.719, 21.271], [6.154, 1.724, 25.05], [5.095, 5.218, 21.078], [7.887, 0.071, 19.406], [0.557, 8.499, 17.688], [5.007, -0.027, 24.622], [10.26, 3.473, 24.627], [1.406, 1.518, 19.745], [2.614, 1.669, 21.412], [1.23, 6.973, 23.235], [6.481, 6.975, 23.238], [3.9, 3.459, 20.87], [5.008, 3.473, 24.622], [6.155, 5.223, 25.05], [0.741, 6.746, 15.327], [6.656, 8.726, 19.632], [5.307, 8.716, 21.226], [7.595, 1.725, 23.528], [3.713, 1.722, 24.992], [3.715, 5.225, 24.993], [0.908, 5.222, 25.048], [10.26, 6.973, 24.627], [5.416, -0.148, 19.337], [9.076, 6.819, 20.93], [3.757, 6.969, 23.037], [5.168, 3.489, 19.266], [0.317, -0.405, 20.093], [9.005, 3.472, 23.045], [7.595, 5.224, 23.53], [6.154, 8.726, 25.049], [4.08, -0.076, 20.916], [7.652, 3.5, 19.369], [1.503, 5.368, 16.107], [0.764, 1.67, 17.79], [7.894, 8.954, 15.759], [7.13, -0.124, 15.162], [9.618, 9.153, 15.43], [3.594, 9.065, 16.174], [2.064, 9.108, 15.324], [5.687, 5.589, 14.363], [1.551, 7.234, 11.583], [10.222, 3.94, 18.906], [7.555, 7.461, 14.879], [7.416, 8.755, 17.302], [2.701, 6.859, 19.453], [6.313, 1.581, 17.437], [10.293, 5.09, 21.163], [5.714, 5.473, 17.177], [5.919, 1.073, 15.914], [3.202, 8.792, 17.702], [10.334, 3.043, 17.38], [7.868, 6.845, 19.368], [4.856, 5.913, 15.868], [3.259, 5.183, 15.793], [2.292, 3.452, 19.577], [0.581, 8.399, 16.009], [6.984, 6.464, 13.57], [5.669, 2.355, 15.007], [4.618, 7.65, 15.776]]}, "run_times": ["melt and quench of 2 cells with the learned potential PET-MAD, 64 runs (171 atoms): 2,425 to 5,981 s each on 4 vCPUs (AMD EPYC, Intel Xeon).", "r²SCAN relaxation, 128 runs (171 atoms): 120 to 1,253 s each on 16 vCPUs (AMD EPYC, Intel Xeon).", "HSE06 single point, 4 runs (171 atoms): 640 to 1,909 s each on 16 vCPUs (AMD EPYC, Intel Xeon)."]}